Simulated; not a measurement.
{"formula": "FrNp2O6", "space_group": "P-1", "property": "relaxed structure and formation energy", "method": {"name": "r²SCAN+U (U = 1 eV on Np)", "program": "dft", "known_error": "On 18 oxides and halides of Np and Pu in our tests, each left out of the fit of its elements' energies, it missed measured formation enthalpies by 0.04 eV per atom on average, but, partly against estimated enthalpies, it put some halides 0.05 to 0.27 too low."}, "notes": ["DFT took every step of the relaxation. No distortion of lower symmetry was looked for, except any that an order of spins or orbitals brings, so the crystal may be unstable against one.", "The values with spin–orbit coupling rest on a further run, with no atom moved and the spins started along c. All the others leave it out.", "The hull is built from a list of measured and predicted phases of these elements, in the same method. Most of those were relaxed by a learned potential and then loosely by DFT, which in a few left the potential's cell as it was.", "The energies of the metals with a U, and of O₂, F₂ and Cl₂, each have a shift that is fitted to measured formation enthalpies.", "A label such as Np1 counts that element's sites, in the structure's order.", "The formation energy is relative to bcc Fr (a calculated form, as the solid has never been made), Np's fitted energy and O₂'s fitted energy.", "Nearly all the compounds of Fr from which the hull is built are copies of like elements' compounds, so a missing competing phase is likelier than usual.", "The moments on neptunium are the spins alone, without the orbital moment, which opposes the spin and is usually as large or larger. The real moments on neptunium, and their order, may be quite different, or they may vanish.", "Francium and neptunium have no stable isotopes, so this crystal is radioactive.", "The formation energy isn't corrected for spin–orbit coupling.", "In our tests on NpO₂ and PuO₂, the gap in r²SCAN+U was 0.9 to 1.4 eV too narrow (against the measured gaps in McCleskey et al., J. Appl. Phys. 113, 013515, 2013).", "With spin–orbit coupling a gap in r²SCAN+U is usually too narrow, so it needn't be nearer the real one than the gap without.", "r²SCAN+U can choose the wrong magnetic order, or give one to a crystal that really has none.", "With a U, an order of the f orbitals can distort a crystal far more than it really does."], "caution": "Some of these results are doubtful; see the notes after them.", "structure": {"cell": {"a": 7.903, "b": 7.912, "c": 7.921, "alpha": 89.86, "beta": 60.18, "gamma": 60.43}, "sites": [["Fr", "2i", 0.2454, 0.3893, 0.6239], ["Np", "1a", 0, 0, 0], ["Np", "1b", 0, 0, 0.5], ["Np", "1d", 0.5, 0, 0], ["Np", "1e", 0.5, 0.5, 0], ["O", "2i", 0.1348, 0.928, 0.6605], ["O", "2i", 0.2159, 0.709, 0.327], ["O", "2i", 0.2175, 0.0756, 0.9364], ["O", "2i", 0.2736, 0.0688, 0.289], ["O", "2i", 0.2914, 0.6678, 0.9137], ["O", "2i", 0.3674, 0.3318, 0.0572]], "relaxed_in": "r²SCAN+U (U = 1 eV on Np)", "before_relaxation": {"source": "a guess, made by putting other elements into another crystal's structure, with its cell estimated from like compounds, by learned potentials and a fit to DFT's volumes", "space_group": "Fd-3m", "origin_choice": 2, "cell": {"a": 11.19}, "sites": [["Fr", "8a", 0.125, 0.125, 0.125], ["Np", "16d", 0.5, 0.5, 0.5], ["O", "48f", 0.436, 0.125, 0.125]]}}, "values": {"formation_energy_eV_per_atom": -2.947, "energy_above_hull_meV_per_atom": 0, "band_gap_eV": 1.78, "gap_is_direct": false, "least_direct_gap_eV": 1.8, "density_g_per_cm3": 7.45, "volume_Å3_per_atom": 19.65, "magnetic_order": "ferrimagnetic", "kind_of_order_is_decided_in_this_method": true, "net_moment_μB_per_formula_unit": 2.0, "band_gap_with_spin_orbit_eV": 1.38, "dimensions_of_bonding": 3, "is_polar": false, "nearest_neighbours_Å": {"Np–O": 1.93, "Fr–O": 3.45}, "neighbours": {"Fr": "17 O at 3.45 to 4.15 Å [1 more O at 4.25 Å]", "Np1 and Np3": "6 O (2 at 1.93 and 4 at 2.24 to 2.32 Å, the nearest two 180° apart) [NpO₆ octahedron, uneven bonds, angles 86 to 94°]", "Np2 and Np4": "6 O (4 at 1.96 to 1.99 and 2 at 2.25 to 2.31 Å) [NpO₆ octahedron, uneven bonds]", "O1, O4 and O5": "2 Np (1 at 1.93 to 1.98 and 1 at 2.27 to 2.31 Å) (138 to 139° apart) and 2 Fr at 3.45 to 3.94 Å", "O2 and O3": "2 Np (1 at 1.93 to 1.98 and 1 at 2.25 to 2.32 Å) (137 to 143° apart) and 2 Fr (1 at 3.45 to 3.51 and 1 at 3.93 to 3.94 Å)", "O6": "2 Np at 1.99 and 2.24 Å (138° apart) and 3 Fr (1 at 3.47, 1 at 3.97 and 1 at 4.07 Å)"}, "shortest_distances_of_other_pairs_Å": {"Np–Np": 3.95}, "lowest_mixture_of_other_formulas": [{"formula": "Fr2Np2O7", "space_group": "C2/m", "share_of_atoms": 0.611, "formation_energy_eV_per_atom": -2.738, "structure_is_by_analogy": true}, {"formula": "Np2O5", "space_group": "C2/c", "share_of_atoms": 0.389, "formation_energy_eV_per_atom": -3.232, "structure_is_from": "the Materials Project"}], "energy_above_that_mixture_meV_per_atom": -17}, "notes_on_the_results": {"notes": ["The crystal's relaxation began in space group Fd-3m with 18 atoms in the primitive cell, and didn't keep that symmetry.", "Through its 6 O, each Np shares corners with 6 Np (Np–O–Np 137 to 143°). That count leaves out Fr.", "Another structure of this formula, one built by analogy with a form of CsU₂O₆, in space group C2/m, lies 7 meV per atom above the crystal.", "Occupations of the f shells' natural orbitals, out of 1 for each spin, with U = 1 eV on Np: Np4, majority 1.00, 0.45, 0.41, 0.23, 0.17, 0.13, 0.12 and minority 0.33, 0.31, 0.16, 0.15, 0.11 × 2, 0.00; Np1, majority 0.99, 0.98, 0.48, 0.19 × 2, 0.07, 0.06 and minority 0.33, 0.15, 0.14, 0.07, 0.06, 0.03, 0.00; Np2, majority 1.00, 0.45, 0.43, 0.21, 0.17, 0.12 × 2 and minority 0.35, 0.32, 0.18, 0.15, 0.12, 0.11, 0.00; Np3, majority 0.99, 0.98, 0.47, 0.20, 0.18, 0.07, 0.06 and minority 0.33, 0.16, 0.14, 0.07 × 2, 0.03, 0.00. These 5f orbitals are found without spin–orbit coupling, which would mix them, so the real states are combinations of them.", "The electrons with a U may settle in several states, and this is the lowest that a search found in this cell. The orbitals with a U have less symmetry than the starting structure, and the atoms were free to follow.", "The band gap is indirect, from Γ to the zone-boundary point k = (0.5, 0, 0.5). Both edges of the gap belong to the majority spin. The least direct gap within one spin lies at Γ. Here k is in the reciprocal axes of the conventional cell."]}, "run_times": {"relaxation_and_ground_state": ["r²SCAN+U single point, 4 runs (18 atoms, 3×3×3 k-mesh): from 64 s (light settings) to 6.0 min (spin-polarised) on 4 vCPUs (Intel Xeon), summing to 11 min.", "r²SCAN+U single point, 45 runs: from 19 s (18 atoms, 32 k-points, spin-polarised, light settings) to 20 min (36 atoms, 80 k-points, spin-polarised) on 16 vCPUs, summing to 64 min.", "r²SCAN+U search for the lowest filling of the orbitals, 3 runs (18 atoms, spin-polarised, light settings): from 55 s (12 k-points) to 20 min (2×2×2 k-mesh) on 4 vCPUs (Intel Xeon), summing to 33 min.", "r²SCAN+U relaxation, 3 runs (18 atoms, spin-polarised): from 8.5 min (160 k-points, 3 steps) to 15 min (3×3×3 k-mesh, 22 steps) on 16 vCPUs (Intel Xeon), summing to 35 min.", "r²SCAN+U single point with band energies, 3 runs (18 atoms, spin-polarised): from 28 s (3×3×3 k-mesh, bands at 17 k-points) to 4.2 min (160 k-points, bands at 156 k-points) on 16 vCPUs, summing to 6.8 min.", "r²SCAN+U+SOC single point with band energies, 2 runs (18 atoms, 3×3×3 k-mesh): 8.7 min (bands at 17 k-points) and 30 min (with a search for the band edges over many further k-points) on 16 vCPUs (Intel Xeon).", "Together these used 41 vCPU-hours."]}}